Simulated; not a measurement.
{"material": "InAs₀.₀₆₂₅Sb₀.₉₃₇₅/Hg₀.₂₅Mg₀.₇₅Te on Hg₀.₂₅Mg₀.₇₅Te(110)", "family": "junctions between semiconductors of different families", "design": {"substrate": "Hg0.25Mg0.75Te", "face": "110", "first": "InAs0.0625Sb0.9375", "second": "Hg0.25Mg0.75Te"}, "junction": "InAs₀.₀₆₂₅Sb₀.₉₃₇₅/Hg₀.₂₅Mg₀.₇₅Te on Hg₀.₂₅Mg₀.₇₅Te(110)", "substrate": "Hg0.25Mg0.75Te", "face": "110", "method": "VASP. Each layer is strained to the substrate's lattice and relaxed in r²SCAN+rVV10. Its band edges are HSE06's, plus the shift that spin–orbit coupling gives the valence edge in r²SCAN. A superlattice of the two, relaxed in r²SCAN, lines them up. An alloy's conduction edge is the centre of its lowest unfolded valley. Its valence edge comes from the centre of its cell's three top levels, split again by the standard three-band formula, with its parents' calculated splitting under this strain and the cell's own strength of spin–orbit coupling.", "check_against_measurements": {"summary": "Against 14 measured junctions between families, the barrier for holes missed by 0.38 eV on average and by up to 0.75. Ten have germanium or its tin alloy as one side, six of them from one laboratory, and all ten steps came out too large in size. Only two join a III–V to a II–VI, and both came out about 0.2 eV too small. The other two, with silicon and copper chloride, came out 0.6 eV too small, and silicon-rich layers were left out of these rules after that was seen. Ten were measured on (001), where the offset depends on the interface's make-up, and all were calculated on (110). Barriers for electrons missed by 0.34 on average, their changes were no better than predicting none, and the gaps weren't scored.", "properties": {"barrier for holes": {"bar": "missed, with values 0.38 eV off on average against a bar of 0.34, though its error in a change is 0.17 where predicting no change has 0.49", "least_change_taken_as_resolved": "0.65 eV"}}, "failed": {"barrier for electrons": "an error in a change of 0.34 eV, against a bar of 0.17 and 0.33 for predicting no change"}}, "limits": "The atoms are at rest and the interfaces abrupt. Each layer is taken as coherent and uniform, whether or not it could be grown so. This method's gaps are mostly too small, by up to about 0.3 eV in cubic III–V compounds, 0.5 in cubic II–VI ones and 0.9 in ZnO, so it can close a narrow gap that is really open. Real interfaces between families mix and dope each other, which is left out. Against the centre of the top levels in cells of 256 atoms, in r²SCAN without spin–orbit coupling, an alloy's valence edge was mostly within 0.04 eV, but up to 0.12 too low in alloys of very unlike anions, whose highest, partly localised level lay up to 0.18 above it. The small cell also mixes the valleys, so the conduction edge can lie 0.3 eV above the cell's lowest level, and is then uncertain by about 0.1. A layer has next to no gap, so its conduction edge is in doubt.", "definition": "A barrier is the step in energy that a carrier meets in passing from the first layer into the second, as the mean of the superlattice's two interfaces. For electrons it is the second layer's conduction edge less the first's, and for holes the first layer's valence edge less the second's.", "barriers_eV": {"HSE06": {"electrons": 0.686, "holes": 1.158}, "HSE06 with spin–orbit coupling": {"electrons": 0.686, "holes": 1.143}}, "alignment_as_calculated": "of no ordinary type, since a layer has next to no gap", "first_layer": {"material": "InAs0.0625Sb0.9375", "cell": "one special quasirandom structure of 32 atoms", "unstrained_a_by_Vegards_law_A": 6.499, "mean_strain_in_plane_percent": -0.4, "strain_along_growth_axis_percent": 0.3, "mean_tensile_stress_in_plane_GPa": -0.4, "mean_bond_lengths_A": {"In–As": 2.682, "In–Sb": 2.818}, "band_gap_eV": {"HSE06": 0.237, "HSE06 with spin–orbit coupling": 0.016}, "HSE06_valleys_above_conduction_edge_eV": {"Γ": [0.0], "L": [0.84, 0.84, 0.78, 0.78], "Δ": [1.49, 1.49, 1.45], "X": [1.59, 1.59, 1.53]}, "splitting_of_top_two_valence_bands_from_its_parents_under_this_strain_eV": 0.031, "small_cells_own_highest_level_above_the_valence_edge_eV": -0.003, "structure_before_relaxing": {"cell_A": [[9.154, 0.0, 0.0], [0.0, 12.946, 0.0], [0.0, 0.0, 9.213]], "symbols": ["In", "As", "In", "Sb", "In", "Sb", "In", "Sb", "In", "Sb", "In", "Sb", "In", "Sb", "In", "Sb", "In", "Sb", "In", "Sb", "In", "Sb", "In", "Sb", "In", "Sb", "In", "Sb", "In", "Sb", "In", "Sb"], "positions_A": [[0.0, 0.0, 1.152], [0.0, 1.618, 3.455], [2.289, 3.236, 3.455], [2.289, 4.855, 1.152], [0.0, 0.0, 5.758], [0.0, 1.618, 8.061], [2.289, 3.236, 8.061], [2.289, 4.855, 5.758], [0.0, 6.473, 1.152], [0.0, 8.091, 3.455], [2.289, 9.71, 3.455], [2.289, 11.328, 1.152], [0.0, 6.473, 5.758], [0.0, 8.091, 8.061], [2.289, 9.71, 8.061], [2.289, 11.328, 5.758], [4.577, 0.0, 1.152], [4.577, 1.618, 3.455], [6.866, 3.236, 3.455], [6.866, 4.855, 1.152], [4.577, 0.0, 5.758], [4.577, 1.618, 8.061], [6.866, 3.236, 8.061], [6.866, 4.855, 5.758], [4.577, 6.473, 1.152], [4.577, 8.091, 3.455], [6.866, 9.71, 3.455], [6.866, 11.328, 1.152], [4.577, 6.473, 5.758], [4.577, 8.091, 8.061], [6.866, 9.71, 8.061], [6.866, 11.328, 5.758]]}, "structure_after_relaxing": {"cell_A": [[9.154, 0.0, 0.0], [0.0, 12.946, 0.0], [0.0, 0.0, 9.218]], "symbols": ["In", "As", "In", "Sb", "In", "Sb", "In", "Sb", "In", "Sb", "In", "Sb", "In", "Sb", "In", "Sb", "In", "Sb", "In", "Sb", "In", "Sb", "In", "Sb", "In", "Sb", "In", "Sb", "In", "Sb", "In", "Sb"], "positions_A": [[0.0, 0.087, 1.25], [-0.0, 1.615, 3.457], [2.191, 3.157, 3.457], [2.272, 4.822, 1.172], [0.0, 0.087, 5.664], [0.0, 1.606, 8.066], [2.283, 3.24, 8.066], [2.273, 4.822, 5.742], [-0.0, 6.474, 1.152], [-0.0, 8.087, 3.457], [2.289, 9.716, 3.457], [2.269, 11.352, 1.168], [-0.0, 6.474, 5.762], [-0.0, 8.09, 8.066], [2.275, 9.74, 8.066], [2.269, 11.352, 5.745], [4.577, 0.004, 1.158], [4.577, 1.622, 3.457], [6.963, 3.157, 3.457], [6.882, 4.822, 1.172], [4.577, 0.004, 5.756], [4.577, 1.615, 8.066], [6.872, 3.24, 8.066], [6.882, 4.822, 5.742], [4.577, 6.45, 1.165], [4.577, 8.085, 3.457], [6.865, 9.716, 3.457], [6.886, 11.352, 1.168], [4.577, 6.45, 5.749], [4.577, 8.088, 8.066], [6.879, 9.74, 8.066], [6.886, 11.352, 5.745]]}}, "second_layer": {"material": "Hg0.25Mg0.75Te", "cell": "one special quasirandom structure of 32 atoms", "unstrained_a_by_Vegards_law_A": 6.473, "mean_strain_in_plane_percent": 0.0, "strain_along_growth_axis_percent": -0.05, "mean_tensile_stress_in_plane_GPa": -0.0, "mean_bond_lengths_A": {"Hg–Te": 2.838, "Mg–Te": 2.791}, "band_gap_eV": {"HSE06": 2.08, "HSE06 with spin–orbit coupling": 1.845}, "HSE06_valleys_above_conduction_edge_eV": {"Γ": [0.0], "X": [1.13, 1.11, 1.14], "L": [1.14, 1.14, 1.13, 1.12], "Δ": [1.24, 1.22, 1.24]}, "splitting_of_top_two_valence_bands_from_its_parents_under_this_strain_eV": 0.0, "small_cells_own_highest_level_above_the_valence_edge_eV": 0.033, "structure_before_relaxing": {"cell_A": [[9.154, 0.0, 0.0], [0.0, 12.946, 0.0], [0.0, 0.0, 9.154]], "symbols": ["Hg", "Te", "Hg", "Te", "Mg", "Te", "Mg", "Te", "Mg", "Te", "Hg", "Te", "Mg", "Te", "Mg", "Te", "Mg", "Te", "Hg", "Te", "Mg", "Te", "Mg", "Te", "Mg", "Te", "Mg", "Te", "Mg", "Te", "Mg", "Te"], "positions_A": [[0.0, 0.0, 1.144], [0.0, 1.618, 3.433], [2.289, 3.236, 3.433], [2.289, 4.855, 1.144], [0.0, 0.0, 5.721], [0.0, 1.618, 8.01], [2.289, 3.236, 8.01], [2.289, 4.855, 5.721], [0.0, 6.473, 1.144], [0.0, 8.091, 3.433], [2.289, 9.71, 3.433], [2.289, 11.328, 1.144], [0.0, 6.473, 5.721], [0.0, 8.091, 8.01], [2.289, 9.71, 8.01], [2.289, 11.328, 5.721], [4.577, 0.0, 1.144], [4.577, 1.618, 3.433], [6.866, 3.236, 3.433], [6.866, 4.855, 1.144], [4.577, 0.0, 5.721], [4.577, 1.618, 8.01], [6.866, 3.236, 8.01], [6.866, 4.855, 5.721], [4.577, 6.473, 1.144], [4.577, 8.091, 3.433], [6.866, 9.71, 3.433], [6.866, 11.328, 1.144], [4.577, 6.473, 5.721], [4.577, 8.091, 8.01], [6.866, 9.71, 8.01], [6.866, 11.328, 5.721]]}, "structure_after_relaxing": {"cell_A": [[9.154, 0.0, 0.0], [0.0, 12.946, 0.0], [0.0, 0.0, 9.15]], "symbols": ["Hg", "Te", "Hg", "Te", "Mg", "Te", "Mg", "Te", "Mg", "Te", "Hg", "Te", "Mg", "Te", "Mg", "Te", "Mg", "Te", "Hg", "Te", "Mg", "Te", "Mg", "Te", "Mg", "Te", "Mg", "Te", "Mg", "Te", "Mg", "Te"], "positions_A": [[-0.007, -0.014, 1.123], [0.001, 1.599, 3.447], [2.293, 3.259, 3.432], [2.289, 4.884, 1.104], [-0.003, -0.013, 5.722], [-0.001, 1.645, 7.96], [2.292, 3.227, 8.006], [2.289, 4.888, 5.761], [0.0, 6.476, 1.14], [-0.039, 8.063, 3.432], [2.292, 9.69, 3.446], [2.322, 11.318, 1.12], [0.0, 6.479, 5.722], [-0.001, 8.097, 8.008], [2.288, 9.696, 8.005], [2.29, 11.349, 5.757], [4.58, 0.01, 1.14], [4.577, 1.579, 3.436], [6.863, 3.257, 3.434], [6.866, 4.88, 1.104], [4.58, -0.005, 5.726], [4.577, 1.618, 8.006], [6.863, 3.227, 8.006], [6.865, 4.886, 5.762], [4.577, 6.476, 1.141], [4.622, 8.058, 3.434], [6.867, 9.717, 3.434], [6.821, 11.297, 1.14], [4.577, 6.477, 5.723], [4.578, 8.094, 8.007], [6.866, 9.704, 8.002], [6.865, 11.325, 5.719]]}}, "superlattice_before_relaxing": {"cell_A": [[9.154, 0.0, 0.0], [0.0, 12.946, 0.0], [0.0, 0.0, 36.736]], "symbols": ["In", "As", "In", "Sb", "In", "Sb", "In", "Sb", "In", "Sb", "In", "Sb", "In", "Sb", "In", "Sb", "In", "Sb", "In", "Sb", "In", "Sb", "In", "Sb", "In", "Sb", "In", "Sb", "In", "Sb", "In", "Sb", "In", "As", "In", "Sb", "In", "Sb", "In", "Sb", "In", "Sb", "In", "Sb", "In", "Sb", "In", "Sb", "In", "Sb", "In", "Sb", "In", "Sb", "In", "Sb", "In", "Sb", "In", "Sb", "In", "Sb", "In", "Sb", "Hg", "Te", "Hg", "Te", "Mg", "Te", "Mg", "Te", "Mg", "Te", "Hg", "Te", "Mg", "Te", "Mg", "Te", "Mg", "Te", "Hg", "Te", "Mg", "Te", "Mg", "Te", "Mg", "Te", "Mg", "Te", "Mg", "Te", "Mg", "Te", "Hg", "Te", "Hg", "Te", "Mg", "Te", "Mg", "Te", "Mg", "Te", "Hg", "Te", "Mg", "Te", "Mg", "Te", "Mg", "Te", "Hg", "Te", "Mg", "Te", "Mg", "Te", "Mg", "Te", "Mg", "Te", "Mg", "Te", "Mg", "Te"], "positions_A": [[0.0, 0.087, 1.25], [9.154, 1.615, 3.457], [2.191, 3.157, 3.457], [2.272, 4.822, 1.172], [0.0, 0.087, 5.664], [0.0, 1.606, 8.066], [2.283, 3.24, 8.066], [2.273, 4.822, 5.742], [9.154, 6.474, 1.152], [9.154, 8.087, 3.457], [2.289, 9.716, 3.457], [2.269, 11.352, 1.168], [9.154, 6.474, 5.762], [9.154, 8.09, 8.066], [2.275, 9.74, 8.066], [2.269, 11.352, 5.745], [4.577, 0.004, 1.158], [4.577, 1.622, 3.457], [6.963, 3.157, 3.457], [6.882, 4.822, 1.172], [4.577, 0.004, 5.756], [4.577, 1.615, 8.066], [6.872, 3.24, 8.066], [6.882, 4.822, 5.742], [4.577, 6.45, 1.165], [4.577, 8.085, 3.457], [6.865, 9.716, 3.457], [6.886, 11.352, 1.168], [4.577, 6.45, 5.749], [4.577, 8.088, 8.066], [6.879, 9.74, 8.066], [6.886, 11.352, 5.745], [0.0, 0.087, 10.468], [9.154, 1.615, 12.675], [2.191, 3.157, 12.675], [2.272, 4.822, 10.39], [0.0, 0.087, 14.882], [0.0, 1.606, 17.284], [2.283, 3.24, 17.284], [2.273, 4.822, 14.96], [9.154, 6.474, 10.37], [9.154, 8.087, 12.675], [2.289, 9.716, 12.675], [2.269, 11.352, 10.387], [9.154, 6.474, 14.98], [9.154, 8.09, 17.284], [2.275, 9.74, 17.284], [2.269, 11.352, 14.963], [4.577, 0.004, 10.376], [4.577, 1.622, 12.675], [6.963, 3.157, 12.675], [6.882, 4.822, 10.39], [4.577, 0.004, 14.974], [4.577, 1.615, 17.284], [6.872, 3.24, 17.284], [6.882, 4.822, 14.96], [4.577, 6.45, 10.383], [4.577, 8.085, 12.675], [6.865, 9.716, 12.675], [6.886, 11.352, 10.387], [4.577, 6.45, 14.967], [4.577, 8.088, 17.284], [6.879, 9.74, 17.284], [6.886, 11.352, 14.964], [9.147, 12.932, 19.559], [0.001, 1.599, 21.883], [2.293, 3.259, 21.869], [2.289, 4.884, 19.54], [9.151, 12.933, 24.158], [9.153, 1.645, 26.397], [2.292, 3.227, 26.443], [2.289, 4.888, 24.197], [0.0, 6.476, 19.577], [9.115, 8.063, 21.868], [2.292, 9.69, 21.882], [2.322, 11.318, 19.557], [0.0, 6.479, 24.159], [9.153, 8.097, 26.444], [2.288, 9.696, 26.441], [2.29, 11.349, 24.194], [4.58, 0.01, 19.576], [4.577, 1.579, 21.872], [6.863, 3.257, 21.87], [6.866, 4.88, 19.54], [4.58, 12.941, 24.162], [4.577, 1.618, 26.442], [6.863, 3.227, 26.442], [6.865, 4.886, 24.198], [4.577, 6.476, 19.578], [4.622, 8.058, 21.871], [6.867, 9.717, 21.871], [6.821, 11.297, 19.576], [4.577, 6.477, 24.159], [4.578, 8.094, 26.443], [6.866, 9.704, 26.438], [6.865, 11.325, 24.156], [9.147, 12.932, 28.709], [0.001, 1.599, 31.033], [2.293, 3.259, 31.019], [2.289, 4.884, 28.69], [9.151, 12.933, 33.308], [9.153, 1.645, 35.547], [2.292, 3.227, 35.592], [2.289, 4.888, 33.347], [0.0, 6.476, 28.727], [9.115, 8.063, 31.018], [2.292, 9.69, 31.032], [2.322, 11.318, 28.707], [0.0, 6.479, 33.309], [9.153, 8.097, 35.594], [2.288, 9.696, 35.591], [2.29, 11.349, 33.344], [4.58, 0.01, 28.726], [4.577, 1.579, 31.022], [6.863, 3.257, 31.02], [6.866, 4.88, 28.69], [4.58, 12.941, 33.312], [4.577, 1.618, 35.592], [6.863, 3.227, 35.592], [6.865, 4.886, 33.348], [4.577, 6.476, 28.728], [4.622, 8.058, 31.021], [6.867, 9.717, 31.021], [6.821, 11.297, 28.726], [4.577, 6.477, 33.309], [4.578, 8.094, 35.593], [6.866, 9.704, 35.588], [6.865, 11.325, 33.306]]}, "superlattice_after_relaxing": {"cell_A": [[9.154, 0.0, 0.0], [0.0, 12.946, 0.0], [0.0, 0.0, 36.736]], "symbols": ["In", "As", "In", "Sb", "In", "Sb", "In", "Sb", "In", "Sb", "In", "Sb", "In", "Sb", "In", "Sb", "In", "Sb", "In", "Sb", "In", "Sb", "In", "Sb", "In", "Sb", "In", "Sb", "In", "Sb", "In", "Sb", "In", "As", "In", "Sb", "In", "Sb", "In", "Sb", "In", "Sb", "In", "Sb", "In", "Sb", "In", "Sb", "In", "Sb", "In", "Sb", "In", "Sb", "In", "Sb", "In", "Sb", "In", "Sb", "In", "Sb", "In", "Sb", "Hg", "Te", "Hg", "Te", "Mg", "Te", "Mg", "Te", "Mg", "Te", "Hg", "Te", "Mg", "Te", "Mg", "Te", "Mg", "Te", "Hg", "Te", "Mg", "Te", "Mg", "Te", "Mg", "Te", "Mg", "Te", "Mg", "Te", "Mg", "Te", "Hg", "Te", "Hg", "Te", "Mg", "Te", "Mg", "Te", "Mg", "Te", "Hg", "Te", "Mg", "Te", "Mg", "Te", "Mg", "Te", "Hg", "Te", "Mg", "Te", "Mg", "Te", "Mg", "Te", "Mg", "Te", "Mg", "Te", "Mg", "Te"], "positions_A": [[0.0, 0.077, 1.389], [9.154, 1.726, 3.474], [2.191, 3.279, 3.419], [2.266, 4.813, 1.059], [-0.0, 0.166, 5.656], [-0.001, 1.696, 8.047], [2.282, 3.33, 8.055], [2.273, 4.913, 5.728], [9.155, 6.447, 1.239], [9.155, 8.192, 3.437], [2.292, 9.832, 3.41], [2.256, 11.378, 1.071], [9.154, 6.568, 5.741], [9.153, 8.176, 8.055], [2.276, 9.826, 8.056], [2.271, 11.432, 5.729], [4.578, -0.018, 1.259], [4.577, 1.733, 3.447], [6.963, 3.278, 3.421], [6.889, 4.813, 1.062], [4.577, 0.094, 5.737], [4.576, 1.701, 8.055], [6.87, 3.33, 8.055], [6.881, 4.913, 5.729], [4.578, 6.391, 1.283], [4.577, 8.185, 3.442], [6.863, 9.831, 3.408], [6.899, 11.377, 1.068], [4.577, 6.544, 5.731], [4.576, 8.175, 8.051], [6.877, 9.827, 8.056], [6.882, 11.431, 5.728], [-0.002, 0.169, 10.437], [9.152, 1.707, 12.632], [2.192, 3.248, 12.671], [2.271, 4.912, 10.383], [-0.002, 0.175, 14.821], [-0.006, 1.72, 17.19], [2.337, 3.261, 17.206], [2.27, 4.93, 14.95], [9.153, 6.568, 10.368], [9.152, 8.173, 12.686], [2.288, 9.807, 12.677], [2.268, 11.437, 10.379], [9.152, 6.597, 15.024], [9.153, 8.094, 17.392], [2.28, 9.702, 17.177], [2.274, 11.453, 14.964], [4.576, 0.092, 10.369], [4.575, 1.707, 12.676], [6.958, 3.249, 12.671], [6.881, 4.913, 10.382], [4.575, 0.13, 15.006], [4.572, 1.598, 17.404], [6.806, 3.262, 17.203], [6.878, 4.932, 14.948], [4.576, 6.539, 10.368], [4.575, 8.174, 12.659], [6.862, 9.808, 12.681], [6.883, 11.436, 10.381], [4.574, 6.564, 14.965], [4.574, 8.087, 17.332], [6.87, 9.702, 17.182], [6.876, 11.453, 14.97], [9.142, 13.014, 19.352], [-0.002, 1.469, 21.882], [2.27, 3.132, 21.919], [2.295, 4.835, 19.615], [9.147, 12.843, 24.183], [9.151, 1.573, 26.412], [2.293, 3.148, 26.455], [2.291, 4.813, 24.22], [0.001, 6.424, 19.633], [9.116, 7.981, 21.933], [2.293, 9.613, 21.883], [2.287, 11.28, 19.584], [0.0, 6.392, 24.212], [9.149, 8.027, 26.47], [2.286, 9.606, 26.438], [2.291, 11.273, 24.209], [4.587, -0.086, 19.63], [4.576, 1.483, 21.927], [6.882, 3.133, 21.917], [6.858, 4.833, 19.611], [4.585, 12.854, 24.217], [4.577, 1.552, 26.465], [6.858, 3.148, 26.457], [6.864, 4.809, 24.221], [4.576, 6.451, 19.608], [4.63, 7.989, 21.922], [6.88, 9.636, 21.892], [6.86, 11.251, 19.615], [4.578, 6.397, 24.201], [4.58, 8.023, 26.468], [6.865, 9.627, 26.438], [6.864, 11.247, 24.169], [9.15, 12.866, 28.733], [0.001, 1.514, 31.08], [2.292, 3.182, 31.003], [2.29, 4.817, 28.686], [9.149, 12.831, 33.355], [9.155, 1.559, 35.609], [2.287, 3.16, 35.548], [2.295, 4.827, 33.324], [0.002, 6.404, 28.736], [9.118, 7.992, 31.022], [2.3, 9.62, 31.002], [2.33, 11.251, 28.687], [0.003, 6.394, 33.3], [9.153, 8.049, 35.56], [2.283, 9.657, 35.597], [2.294, 11.266, 33.324], [4.588, -0.059, 28.729], [4.577, 1.497, 31.031], [6.864, 3.181, 31.006], [6.867, 4.813, 28.687], [4.587, 12.843, 33.31], [4.579, 1.562, 35.552], [6.869, 3.159, 35.554], [6.864, 4.822, 33.329], [4.579, 6.405, 28.743], [4.63, 7.982, 31.039], [6.873, 9.642, 31.004], [6.821, 11.224, 28.72], [4.58, 6.411, 33.335], [4.582, 8.047, 35.618], [6.874, 9.67, 35.585], [6.865, 11.243, 33.279]]}, "run_times": ["r²SCAN+rVV10 relaxation of a strained layer in VASP, 2 runs (32 atoms): 1,779 to 4,433 s each on 16 vCPUs (AMD EPYC).", "r²SCAN and HSE06 levels of a strained layer in VASP, 2 runs (32 atoms): 1,702 to 3,048 s each on 16 vCPUs (AMD EPYC).", "r²SCAN levels of a strained layer, without and with spin–orbit coupling, in VASP, 2 runs (32 atoms): 1,017 to 1,192 s each on 16 vCPUs (Intel Xeon).", "r²SCAN relaxation of the superlattice in VASP (128 atoms): 5,392 s on 60 vCPUs (AMD EPYC)."]}